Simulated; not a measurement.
{"formula": "Pb3Bi2O8", "space_group": "C2/m", "property": "Bader charges", "method": {"name": "r²SCAN, with Bader's analysis of the density", "program": "our DFT code", "known_error": "In our tests on over 100 crystals, our DFT code's and VASP's mean charges of an element differed by 0.01 e in the median, and by about 0.3 e at most, in perchlorates, where our DFT code's match a calculation with all the electrons."}, "notes": ["Sites are numbered by element in the order of the structure's list, and are given only where an element's atoms differ by 0.05 e or more.", "A Bader charge is not an oxidation state: in a salt it's usually smaller, and in an alloy it also counts how the atoms share the space.", "Our own script averages the atoms' charges, and gives any maximum of the density on a bond between two like atoms of a non-metal or metalloid to those atoms.", "The values leave out spin–orbit coupling.", "The remaining notes are on the crystal's structure and ground state.", "The gap in r²SCAN is typically 20 to 30% too narrow, by our tests."], "structure": {"cell": {"a": 12.191, "b": 6.483, "c": 6.132, "beta": 113.36}, "sites": [["Pb", "2a", 0, 0, 0], ["Pb", "4h", 0, 0.2604, 0.5], ["Bi", "4i", 0.27, 0, 0.848], ["O", "4i", 0.1073, 0, 0.4503], ["O", "4i", 0.4117, 0, 0.6095], ["O", "8j", 0.1344, 0.2291, 0.8686]], "relaxed_in": "r²SCAN", "starting_structure": "a calculated one from the Alexandria database"}, "values": {"mean_charges_e": {"Pb": 1.84, "Bi": 1.96, "O": -1.18}, "charges_of_unlike_sites_e": {"Pb1": 1.39, "Pb2": 2.07, "O1": -1.17, "O2": -1.13, "O3": -1.21}, "mean_basin_volumes_Å3": {"Pb": 17.1, "Bi": 21.8, "O": 16.0}}, "ground_state": {"method": "r²SCAN", "program": "our DFT code", "energy_above_hull_meV_per_atom": 100, "magnetic_order": "none"}, "run_times": {"this_property": ["Our DFT code, r²SCAN single point with Bader charges (13 atoms, 180 k-points): 40 s on 4 vCPUs (Intel Xeon)."]}}